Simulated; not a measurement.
{"formula": "Pt5GeSb", "space_group": "P4/mmm", "property": "plasma frequency and Fermi velocity", "method": {"name": "r²SCAN", "program": "The DFT code and BoltzTraP2 26.3.1", "known_error": "In our tests on 28 metals, its plasma frequencies missed the measured ones by 13% in the median and were mostly too high, most of all in the magnets Fe and FeSn, at 1.7 and 2.6 times the measured."}, "notes": ["BoltzTraP2 interpolated the bands from 175 irreducible k-points. The sums over the Fermi surface are at 300 K, without spin–orbit coupling. The plasma frequency is Drude's, unscreened. All electrons are taken to have one mean free path λ, which isn't calculated. Correlations that make electrons heavier are left out."], "values": {"plasma_frequency_eV": 3.51, "rms_fermi_velocity_1e5_m_per_s": 4.09, "resistivity_times_mean_free_path_1e-16_ohm_m2": 17.5, "lowest_plasma_frequency_eV": 3.13, "highest_plasma_frequency_eV": 4.17, "resistivity_times_mean_free_path_along_best_axis_1e-16_ohm_m2": 12.4, "resistivity_times_mean_free_path_along_worst_axis_1e-16_ohm_m2": 22.0}, "structure": {"cell": {"a": 3.996, "c": 7.267}, "sites": [["Pt", "1a", 0, 0, 0], ["Pt", "4i", 0, 0.5, 0.2894], ["Ge", "1b", 0, 0, 0.5], ["Sb", "1c", 0.5, 0.5, 0]], "relaxed_in": "r²SCAN", "starting_structure": "a calculated one, made by putting other elements into a structure from the Materials Project or the Crystallography Open Database and relaxing it with the learned potential PET-OMat"}, "ground_state": {"method": "r²SCAN", "program": "dft", "energy_above_hull_meV_per_atom": 56, "magnetic_order": "none"}, "notes_on_the_results": {"notes": ["The plasma frequency is 3.13 eV in the ab plane and 4.17 along c, with a root mean square of 3.51. On their own k-mesh, these sums have 0.47 states per eV and atom at the Fermi level.", "The resistivity times λ is 22.0 × 10⁻¹⁶ Ω m² in the ab plane and 12.4 along c, with a harmonic mean of 17.5."]}, "run_times": {"this_property": ["r²SCAN single point with band energies, 2 runs (7 atoms, 384 k-points): 13 s (bands at 175 k-points) and 14 s (bands at 75 k-points) on 4 vCPUs (AMD EPYC).", "r²SCAN single point with band energies (7 atoms, 384 k-points, bands at 320 k-points): 11 s on 16 vCPUs (AMD EPYC).", "BoltzTraP2, band interpolation and Boltzmann transport, 2 runs (7 atoms, 6 bands): 4 s (75 irreducible k-points) and 5 s (175 irreducible k-points) on 4 vCPUs (AMD EPYC).", "Together these used 5.3 vCPU-minutes."]}}